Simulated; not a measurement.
{"formula": "ScRuIrGa", "space_group": "F-43m", "property": "Mössbauer parameters", "of": {"nucleus": "193Ir"}, "method": {"name": "r²SCAN", "program": "dft", "known_error": "In our tests its isomer shifts missed 7 measured ones by 0.12 mm/s on average, of a range of 2.5, but none was in an alloy."}, "notes": ["The parameters are for atoms at rest. They are calculated with harder PAW data than usual. Velocities are for the γ ray of 73 keV.", "The isomer shift is against Ir metal, from the density at the nucleus by a straight line that is fitted to the measured shifts of 7 sites. So few sites make the known error itself unsure, and five of them are complex ions, which we calculated in salts of our own choice.", "The values leave out spin–orbit coupling."], "structure": {"cell": {"a": 6.203}, "sites": [["Sc", "4a", 0, 0, 0], ["Ru", "4c", 0.25, 0.25, 0.25], ["Ir", "4d", 0.75, 0.75, 0.75], ["Ga", "4b", 0.5, 0.5, 0.5]], "relaxed_in": "r²SCAN", "starting_structure": "a calculated one from the Alexandria database"}, "values": {"sites": {"Ir": {"isomer_shift_mm_per_s": -0.18, "quadrupole_splitting_mm_per_s": 0}}}, "ground_state": {"method": "r²SCAN", "program": "dft", "energy_above_hull_meV_per_atom": 33, "magnetic_order": "none"}, "notes_on_the_results": {"notes": ["By Löwdin's projections, Ir's d orbitals hold 8.12 electrons. These counts move charge from anions to cations, so they compare only between sites with like neighbours, and to about 0.03 electron."]}, "run_times": {"this_property": ["r²SCAN single point with electric field gradients, 2 runs (4 atoms, 800 eV cutoff): 65 s (19×19×19 k-mesh) and 98 s (26×26×26 k-mesh) on 4 vCPUs.", "r²SCAN single point (4 atoms, 15×15×15 k-mesh): 16 s on 4 vCPUs (Intel Xeon).", "Together these used 12 vCPU-minutes."]}}